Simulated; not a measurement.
{"formula": "NiAu3Zn6", "space_group": "P2_1/m", "property": "relaxed structure and formation energy", "method": {"name": "r²SCAN", "program": "dft", "known_error": "On alloys and other crystals with few anions or none in our tests, it missed measured formation enthalpies by 0.05 eV per atom and volumes by 1.5% on average. Its competing phases and elements may have used any of our builds. Put on one zero, their energies agreed within 0.13 meV per atom in nine of ten, but about one magnetic run in fifty ended in another state."}, "notes": ["A learned potential took the relaxation's first steps, and DFT finished it. No distortion of lower symmetry was looked for, except any that an order of spins or orbitals brings, so the crystal may be unstable against one.", "The values with spin–orbit coupling rest on a further run, with no atom moved. All the others leave it out.", "The hull is built from a list of measured and predicted phases of these elements, in the same method. Most of those were relaxed by a learned potential and then loosely by DFT, which in a few left the potential's cell as it was.", "In our tests the cohesive energies of 22 transition metals missed by 0.4 eV per atom on average, and a compound carries its elements' errors in proportion.", "The states at the Fermi level are averaged over about 0.1 eV.", "A label such as Au1 counts that element's sites, in the structure's order.", "The formation energy is relative to ferromagnetic fcc Ni, fcc Au and hcp Zn.", "Our list of phases has no other structure of this formula, so none was compared."], "structure": {"cell": {"a": 7.356, "b": 4.398, "c": 9.644, "beta": 111.1}, "sites": [["Ni", "2e", 0.1091, 0.25, 0.0721], ["Au", "2e", 0.3366, 0.25, 0.8811], ["Au", "2e", 0.7061, 0.25, 0.4815], ["Au", "2e", 0.9152, 0.25, 0.2707], ["Zn", "2e", 0.1089, 0.25, 0.5728], ["Zn", "2e", 0.2961, 0.25, 0.3535], ["Zn", "2e", 0.4854, 0.25, 0.1737], ["Zn", "2e", 0.5016, 0.25, 0.6648], ["Zn", "2e", 0.7389, 0.25, 0.9733], ["Zn", "2e", 0.9251, 0.25, 0.7974]], "relaxed_in": "r²SCAN", "before_relaxation": {"source": "a calculated one from the Alexandria database", "space_group": "P2_1/m", "cell": {"a": 7.429, "b": 4.445, "c": 9.89, "beta": 111.09}, "sites": [["Ni", "2e", 0.108, 0.25, 0.0717], ["Au", "2e", 0.3373, 0.25, 0.8819], ["Au", "2e", 0.705, 0.25, 0.4824], ["Au", "2e", 0.913, 0.25, 0.271], ["Zn", "2e", 0.1081, 0.25, 0.5729], ["Zn", "2e", 0.2944, 0.25, 0.3507], ["Zn", "2e", 0.486, 0.25, 0.1733], ["Zn", "2e", 0.5015, 0.25, 0.6653], ["Zn", "2e", 0.7386, 0.25, 0.9745], ["Zn", "2e", 0.9263, 0.25, 0.7994]]}}, "values": {"formation_energy_eV_per_atom": -0.183, "energy_above_hull_meV_per_atom": 38, "cohesive_energy_eV_per_atom": 2.56, "band_gap_eV": 0.0, "states_at_fermi_level_per_eV_per_atom": 0.3, "unenhanced_sommerfeld_coefficient_mJ_per_K2_per_mol_of_atoms": 0.7, "density_g_per_cm3": 11.89, "volume_Å3_per_atom": 14.55, "magnetic_order": "none", "formation_energy_with_spin_orbit_eV_per_atom": -0.192, "band_gap_with_spin_orbit_eV": 0.0, "states_at_fermi_level_with_spin_orbit_per_eV_per_atom": 0.3, "dimensions_of_bonding": 3, "is_polar": false, "nearest_neighbours_Å": {"Ni–Zn": 2.5, "Zn–Zn": 2.54, "Au–Zn": 2.62}, "neighbours": {"Ni": "8 Zn at 2.50 to 2.59 Å, 2 Au at 2.77 and 2.90 Å and 2 Ni at 2.78 Å [anticuboctahedron]", "Au1": "9 Zn at 2.63 to 2.84 Å, 1 Ni at 2.90 Å and 2 Au at 2.91 Å [anticuboctahedron]", "Au2": "11 Zn at 2.70 to 2.89 Å and 1 Au at 2.96 Å [anticuboctahedron]", "Au3": "8 Zn at 2.62 to 2.96 Å, 1 Ni at 2.77 Å and 3 Au (2 at 2.91 and 1 at 2.96 Å) [anticuboctahedron]", "Zn1": "5 Zn at 2.70 to 2.94 Å and 7 Au at 2.71 to 2.84 Å [anticuboctahedron]", "Zn2": "1 Ni at 2.56 Å, 7 Zn at 2.59 to 2.91 Å and 4 Au (1 at 2.62, 2 at 2.72 and 1 at 2.82 Å) [anticuboctahedron]", "Zn3": "1 Ni at 2.58 Å, 6 Zn at 2.59 to 3.13 Å and 5 Au at 2.63 to 2.96 Å [anticuboctahedron]", "Zn4": "8 Zn at 2.68 to 2.91 Å and 4 Au (1 at 2.70 and 3 at 2.76 Å) [anticuboctahedron]", "Zn5": "5 Zn at 2.54 to 3.13 Å, 3 Ni (1 at 2.54 and 2 at 2.57 Å) and 4 Au (1 at 2.69 and 3 at 2.77 Å)", "Zn6": "3 Ni (1 at 2.50 and 2 at 2.59 Å), 5 Zn at 2.54 to 2.94 Å and 4 Au (2 at 2.68, 1 at 2.84 and 1 at 2.89 Å) [anticuboctahedron]"}, "lowest_mixture_of_other_formulas": [{"formula": "AuZn", "space_group": "P2_13", "share_of_atoms": 0.6, "formation_energy_eV_per_atom": -0.232, "structure_is_by_analogy": true}, {"formula": "Ni16Zn53", "space_group": "Cmce", "share_of_atoms": 0.373, "formation_energy_eV_per_atom": -0.201, "structure_is_from": "the Materials Project"}, {"formula": "NiZn", "space_group": "P4/mmm", "share_of_atoms": 0.027, "formation_energy_eV_per_atom": -0.254, "structure_is_from": "the Materials Project"}], "energy_above_that_mixture_meV_per_atom": 38}, "notes_on_the_results": {"notes": ["The AuZn in the mixture lies 10 meV per atom below a measured form, which is in space group Pm-3m (COD 1510322).", "No lower state came from starting with parallel or opposed spins."]}, "run_times": {"relaxation_and_ground_state": ["The learned potential PET-OMat, first guess at the structure, which DFT may not use (20 atoms): 13 s on 4 vCPUs (AMD EPYC).", "r²SCAN single point (20 atoms, 36 k-points, spin-polarised): 56 s on 4 vCPUs (Intel Xeon).", "r²SCAN single point, 11 runs: from 9 s (20 atoms, 120 k-points, light settings) to 93 s (40 atoms, 60 k-points, spin-polarised, light settings) on 16 vCPUs (Intel Xeon), summing to 7.7 min.", "r²SCAN relaxation, 2 runs (20 atoms): 25 s (140 k-points, 7 steps) and 68 s (320 k-points, 5 steps) on 16 vCPUs (Intel Xeon).", "r²SCAN single point with band energies (20 atoms, 144 k-points, bands at 234 k-points): 72 s on 16 vCPUs (Intel Xeon).", "r²SCAN single point with density of states (20 atoms, 60 k-points, 480-point k-mesh for the density of states): 37 s on 16 vCPUs (Intel Xeon).", "r²SCAN+SOC single point with density of states (20 atoms, 60 k-points, 480-point k-mesh for the density of states): 3.5 min on 16 vCPUs (Intel Xeon).", "Together these used 4.0 vCPU-hours."]}}